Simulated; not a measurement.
{"formula": "Ni3Sn4", "space_group": "R-3m", "property": "phonon-limited electrical resistivity", "method": {"name": "Harmonic phonons and their coupling to the electrons by linear response in PBEsol, with spin–orbit coupling, and then the Boltzmann equation, whose result our own script scales to the converged plasma energy", "program": "dft", "known_error": "In our tests on 16 heavy metals it gave 0.6 to 1.3 times the measured resistivities, and typically 0.85 times."}, "notes": ["The mesh of phonons stands for a supercell 13 Å wide. The electrons' smearing of 0.4 eV, with which the phonons were calculated, can hide a weak charge-density wave. For the sums over the Fermi surface, the phonons and their coupling were interpolated onto a much denser mesh.", "The resistivity that is given without an axis is the inverse of the conductivity's mean over directions, the mean free path is a mean too, and the plasma energy a root mean square.", "The wire is a square one along the best of three directions at right angles, whose walls scatter every electron diffusely. Wires in other directions may differ: in our two tests on cubic metals, they gave up to 7% more in NiAl, and about twice as much in ReO₃.", "In our tests on 19 superconductors, which were without spin–orbit coupling, λ in PBEsol missed the value inferred from experiment by a factor of 1.4 on average.", "It's in PBEsol since the DFT code's linear response in r²SCAN doesn't take spin–orbit coupling.", "The remaining notes are on the crystal's structure and ground state.", "r²SCAN puts grey tin, the reference for Sn, about 0.1 eV per atom too far below white tin, the metal (against the real difference in Mehl et al., arXiv:2010.07168). So a metal's formation energy can be about 0.1 eV too high for each Sn atom, as our fit to measured intermetallics also finds, with a wide scatter. That changes its energy above the hull only where elemental Sn is a competing phase."], "caution": "Some of these results are doubtful; see the notes after them.", "structure": {"cell": {"a": 4.1, "c": 26.272}, "sites": [["Ni", "3a", 0, 0, 0], ["Ni", "6c", 0, 0, 0.0951], ["Sn", "6c", 0, 0, 0.2014], ["Sn", "6c", 0, 0, 0.3789]], "relaxed_in": "r²SCAN", "starting_structure": "a calculated one from the Alexandria database"}, "values": {"resistivity_300K_microohm_cm": 7.1, "resistivity_by_axis_300K_microohm_cm": {"a": 5.6, "c": 15}, "resistivity_rise_300K_percent_per_K": 0.36, "resistivity_77K_microohm_cm": 1.2, "resistivity_of_8nm_wire_along_best_of_three_axes_300K_microohm_cm": 16, "current_weighted_mean_free_path_300K_nm": 16, "drude_lifetime_300K_fs": 19, "electronic_thermal_conductivity_by_wiedemann_franz_300K_W_per_m_K": 100, "plasma_energy_eV": 6.1, "plasma_energy_by_axis_eV": {"a": 6.8, "c": 4.4}, "root_mean_square_fermi_speed_1e6_m_per_s": 0.83, "states_of_both_spins_at_fermi_level_per_eV_per_atom": 0.36, "electron_phonon_coupling_lambda": 0.23, "transport_electron_phonon_coupling": 0.23, "phonon_energy_below_which_half_of_the_transport_coupling_lies_meV": 14, "phonon_energy_below_which_half_of_the_resistivity_at_77K_lies_meV": 12}, "measured": ["Measured on Ni3Sn4 (C2/m): resistivity 28.5 μΩ cm (293 K).", "Measured on Ni3Sn4 (monoclinic, C2/m): resistivity 28.5 μΩ cm.", "Measured on Ni3Sn4 (C2/m): resistivity 28.5 μΩ cm (polycrystal, 295 K, van der Pauw)."], "ground_state": {"method": "r²SCAN", "program": "dft", "energy_above_hull_meV_per_atom": 12, "magnetic_order": "none"}, "notes_on_the_results": {"notes": ["The values aren't for the structure given, but for the one to which it relaxes again in PBEsol without spin–orbit coupling, where its volume is 1.4% smaller.", "In μΩ cm, the resistivity is 1207 times the transport coupling, λ_tr, over the square of the plasma energy in eV, times 0.97 for how fully 300 K excites the phonons, and times 0.98 for the rest: the current favours the states that scatter least, and the bands change within kT of the Fermi level. The rise with temperature and the value at 77 K are by Ziman's formula, which at 77 K lay 10 to 80% above the full Boltzmann equation in our tests.", "The mean free path isn't scaled to the converged plasma energy, and its convergence with the mesh for the Fermi surface wasn't checked. With an eighth of the points on the mesh for the Fermi surface, the resistivity comes out within 1%, and the wire's differs by 3%. The full mesh's density of states is within 3% of the converged one. The phonons' own mesh wasn't refined. At q = (0, 0, 1.5) and q = (0.5, 0, 0.5) in the reciprocal axes of the cell that is given, where a distortion would double the primitive cell, the phonons are merely interpolated, so an instability there could be missed.", "The remaining notes are on the crystal's structure and ground state.", "Another structure of this formula, a measured one (COD 2106093) in space group C2/m, lies 5 meV per atom below the crystal."]}, "run_times": {"this_property": ["PBEsol single point, 2 runs (7 atoms): 5 s (100 k-points) and 11 s (722 k-points) on 4 vCPUs (AMD EPYC).", "PBEsol relaxation (7 atoms, 392 k-points, 5 steps): 13 s on 4 vCPUs (AMD EPYC).", "PBEsol+SOC DFPT electron–phonon coupling with its ground state, Boltzmann resistivity and Eliashberg equations (7 atoms, 432 k-points, 16-point q-mesh, 8,192-point fine k- and q-mesh): 5.8 h on 60 vCPUs (Intel Xeon).", "Together these used 350 vCPU-hours."]}}